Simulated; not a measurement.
{"series": "A molecule breaks one of a surface atom's bonds (the etchant: HF; the proton's relay: none; the surface: β-Si₃N₄(0001) with 6.0 Cl and 6.0 NH per nm²; the site: 1; the atom's end groups: Cl; the atom's bonds to the solid: 3; the kind of bond: one to the solid)", "what_changes": "the bond", "about": "These values are gathered from the members' own records, and the series may have further members that aren't given here. A pair of members is compared in the methods that have both. The methods disagree on it if two put it in opposite orders, each by more than any stated margin, and it's otherwise too close to tell if one is within that margin. Signs are counted likewise. A percentage is null where the mean size is within the margin. Agreement between methods doesn't show that they're right.", "quantities": [{"quantity": "the adsorption energy, in eV", "methods_and_checks": ["Plane-wave PAW DFT on slabs in VASP 6.6.1, with no zero-point terms. A learned potential proposed the structures, r²SCAN+rVV10 converged them, and any other method is a single point on those. Where 17 saddles from the same search were set against experiments, mostly for small molecules on silicon and metals, r²SCAN+rVV10's energy from the gas was off by 0.38 eV on average (70% of their mean size), and too low in 16. Against seven measured activation energies of eliminations from silanes, halodisilanes and germanes in the gas, r²SCAN+rVV10 with zero-point terms was off by 0.18 eV on average (8%), and missed our mark on the changes between like reactions (0.28 eV off, or about 100% of their mean size). On those molecules ωB97M-V (7%) and CCSD(T) (5%) met our marks. The highest step of one atom's removal didn't predict the measured activation energies of eight whole etches of Si and SiO₂, and missed our mark. Three of those, all by halogens or their atoms, had a stage for which no path to a stable product was found, and the other five were off by 0.8 eV on average (about 80%). These checks, and any counts of repeated searches, are from calculations in our DFT code, another code. The quickest 26 of 28 steps that were searched afresh in both codes had the same sort of outcome, though in one a search found only a part of the path. Their r²SCAN+rVV10 barriers and other energies differed by a mean 0.018 eV (under 2%), and by at most 0.05 eV but for two reaction energies (0.13 and 0.28 eV), whose searches probably found different products. The other 2 weren't compared. RPBE has no dispersion term, so can put a state that dispersion binds, as it does a large adsorbed molecule, far too high. The methods' agreement is therefore also counted without it. A value “on a cluster” is a hybrid's on the slab, corrected to the named method on a cluster that is cut from it, and so isn't independent of that hybrid's."], "members": [{"member": "to *N (a back bond)", "note": "Its own record lists a doubt.", "r²SCAN+rVV10": -0.18, "CCSD(T) on a cluster": -0.14, "HSE06-D3(BJ)": -0.16, "rev-vdW-DF2": -0.16, "RPBE": -0.02, "ωB97M-V on a cluster": -0.15}, {"member": "to *NH (a back bond)", "note": "Its own record lists a doubt. Its path passes a lower adduct in which the bond stays as a dative one (intermediate 1), and like steps that are written as additions stop at that adduct.", "r²SCAN+rVV10": -0.17, "CCSD(T) on a cluster": -0.12, "HSE06-D3(BJ)": -0.14, "rev-vdW-DF2": -0.14, "RPBE": 0.0, "ωB97M-V on a cluster": -0.14}], "agreement": {"margin": 0.03, "all methods but CCSD(T) on a cluster and RPBE and ωB97M-V on a cluster": {"on_each_member's_sign": {"agree": 2, "disagree": 0}, "on_each_pair's_order": {"agree": 0, "disagree": 0, "too_close_to_tell": 1}}, "all methods": {"on_each_member's_sign": {"agree": 0, "disagree": 0, "too_close_to_tell": 2}, "on_each_pair's_order": {"agree": 0, "disagree": 0, "too_close_to_tell": 1}}, "HSE06-D3(BJ) against r²SCAN+rVV10": {"on_each_member's_sign": {"agree": 2, "disagree": 0}, "on_each_pair's_order": {"agree": 0, "disagree": 0, "too_close_to_tell": 1}, "mean_difference": 0.025, "mean_absolute_difference_as_percent_of_the_mean_size": 14.3, "mean_absolute_difference_in_changes_between_members_as_percent_of_their_mean_size": null}, "rev-vdW-DF2 against r²SCAN+rVV10": {"on_each_member's_sign": {"agree": 2, "disagree": 0}, "on_each_pair's_order": {"agree": 0, "disagree": 0, "too_close_to_tell": 1}, "mean_difference": 0.025, "mean_absolute_difference_as_percent_of_the_mean_size": 14.3, "mean_absolute_difference_in_changes_between_members_as_percent_of_their_mean_size": null}, "CCSD(T) on a cluster against r²SCAN+rVV10": {"on_each_member's_sign": {"agree": 2, "disagree": 0}, "on_each_pair's_order": {"agree": 0, "disagree": 0, "too_close_to_tell": 1}, "mean_difference": 0.045, "mean_absolute_difference_as_percent_of_the_mean_size": 25.7, "mean_absolute_difference_in_changes_between_members_as_percent_of_their_mean_size": null}, "RPBE against r²SCAN+rVV10": {"on_each_member's_sign": {"agree": 0, "disagree": 0, "too_close_to_tell": 2}, "on_each_pair's_order": {"agree": 0, "disagree": 0, "too_close_to_tell": 1}, "mean_difference": 0.165, "mean_absolute_difference_as_percent_of_the_mean_size": 94.3, "mean_absolute_difference_in_changes_between_members_as_percent_of_their_mean_size": null}, "ωB97M-V on a cluster against r²SCAN+rVV10": {"on_each_member's_sign": {"agree": 2, "disagree": 0}, "on_each_pair's_order": {"agree": 0, "disagree": 0, "too_close_to_tell": 1}, "mean_difference": 0.03, "mean_absolute_difference_as_percent_of_the_mean_size": 17.1, "mean_absolute_difference_in_changes_between_members_as_percent_of_their_mean_size": null}}}]}